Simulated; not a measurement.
{"formula": "Zr3Fe2Ir", "space_group": "P4/mmm", "property": "Mössbauer parameters", "of": {"nucleus": "193Ir"}, "method": {"name": "r²SCAN", "program": "dft", "known_error": "These runs use the DFT code's usual PAW data, as the ground state did."}, "notes": ["The hyperfine field rests on the calculated magnetic order, leaves out its orbital and dipolar parts, which can be as large, and isn't given as a value. It has hardly been tested at this nucleus, and may be several times off.", "Spin–orbit coupling is left out, which can move the gradients at and beside Ir. In our tests it moved some heavy elements' by next to nothing, and Bi's in Bi₂Se₃ by over half.", "The gradients are those of the magnetic state, whose order, uneven filling of the orbitals or slight distortion can give a site a gradient or an asymmetry that the structure's symmetry forbids.", "The remaining notes are on the crystal's structure and ground state.", "r²SCAN puts the magnetic metals Cr, Fe and Co too low in energy beside many of their compounds, so one that has been made can seem unstable, most of all where that element is among its competing phases.", "r²SCAN can give a metal moments that are too large, or that the real one lacks, and can choose the wrong order."], "values": {"sites": {"Ir": {"isomer_shift_mm_per_s": 1.48, "quadrupole_splitting_mm_per_s": -1.81, "Vzz_1e21_V_per_m2": -11.7, "asymmetry": 0, "Vzz_axis": "along c", "contact_hyperfine_field_T": null}}}, "structure": {"cell": {"a": 3.223, "c": 9.765}, "sites": [["Zr", "1a", 0, 0, 0], ["Zr", "2g", 0, 0, 0.3251], ["Fe", "2h", 0.5, 0.5, 0.1691], ["Ir", "1d", 0.5, 0.5, 0.5]], "relaxed_in": "r²SCAN", "starting_structure": "a guess, made by putting other elements into a known structure and scaling its cell"}, "ground_state": {"method": "r²SCAN", "program": "dft", "energy_above_hull_meV_per_atom": 128, "magnetic_order": "ferrimagnetic"}, "notes_on_the_results": {"notes": ["The parameters are for atoms at rest. Velocities are for the γ ray of 73 keV. The splitting has the sign of eQVzz, for the ground level's tabulated quadrupole moment Q of +751 mb (Stone, IAEA, INDC(NDS)-0833, 2021).", "At Ir the calculation gives a contact hyperfine field of −24.6 T, counted as positive along the crystal's net spin moment.", "By Löwdin's projections in the DFT code, Ir's d orbitals hold 8.03 electrons, and dxy + dx²−y² − (dxz + dyz)/2 − dz² is +0.03, with z along the axis of Vzz. These counts move charge from anions to cations, so they compare only between sites with like neighbours, and to about 0.03 electron. A positive imbalance makes Vzz more positive, but uneven p orbitals, which aren't counted, often outweigh it.", "The isomer shift is against Ir metal, from the density at the nucleus by a straight line that is fitted to the measured shifts of 7 sites. So few sites make the known error itself unsure, and five of them are complex ions, which we calculated in salts of our own choice."]}, "run_times": {"this_property": ["r²SCAN single point with electric field gradients (6 atoms, 3,888 k-points, spin-polarised): 6.1 min on 4 vCPUs (Intel Xeon).", "r²SCAN single point with electric field gradients on a coarser k-mesh as a check (6 atoms, 1,800 k-points, spin-polarised): 75 s on 4 vCPUs (Intel Xeon).", "r²SCAN single point (6 atoms, 968 k-points, spin-polarised): 92 s on 4 vCPUs (AMD EPYC).", "Together these used 35 vCPU-minutes."]}}